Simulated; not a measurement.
{"formula": "Fe2Rh3Ir5", "space_group": "C2/m", "property": "plasma frequency and Fermi velocity", "method": {"name": "r²SCAN", "program": "The DFT code and BoltzTraP2 26.3.1", "known_error": "In our tests on 28 metals, its plasma frequencies missed the measured ones by 13% in the median and were mostly too high, most of all in the magnets Fe and FeSn, at 1.7 and 2.6 times the measured."}, "notes": ["The sums over the Fermi surface are at 300 K, without spin–orbit coupling. The plasma frequency is Drude's, unscreened. All electrons are taken to have one mean free path λ, which isn't calculated. Correlations that make electrons heavier are left out.", "These are the figures of the magnetic order that is given, and can change much with that order.", "The remaining notes are on the crystal's structure and ground state.", "r²SCAN puts the magnetic metals Cr, Fe and Co too low in energy beside many of their compounds, so one that has been made can seem unstable, most of all where that element is among its competing phases.", "r²SCAN can give a metal moments that are too large, or that the real one lacks, and can choose the wrong order."], "caution": "Some of these results are doubtful; see the notes after them.", "structure": {"cell": {"a": 8.447, "b": 3.816, "c": 8.525, "beta": 90.95}, "sites": [["Fe", "4i", 0.1931, 0, 0.6008], ["Rh", "2a", 0, 0, 0], ["Rh", "4i", 0.1053, 0, 0.304], ["Ir", "2d", 0, 0.5, 0.5], ["Ir", "4i", 0.2955, 0, 0.8951], ["Ir", "4i", 0.4046, 0, 0.1998]], "relaxed_in": "r²SCAN", "starting_structure": "a calculated one from the Alexandria database"}, "values": {"plasma_frequency_eV": 2.8, "rms_fermi_velocity_1e5_m_per_s": 2.26, "resistivity_times_mean_free_path_1e-16_ohm_m2": 15.7, "lowest_plasma_frequency_eV": 2.6, "highest_plasma_frequency_eV": 3.0, "resistivity_times_mean_free_path_along_best_axis_1e-16_ohm_m2": 13.6, "resistivity_times_mean_free_path_along_worst_axis_1e-16_ohm_m2": 17.7}, "ground_state": {"method": "r²SCAN", "program": "dft", "energy_above_hull_meV_per_atom": 30, "magnetic_order": "antiferromagnetic"}, "notes_on_the_results": {"notes": ["The plasma frequency is 3.00 eV along b, 2.78 at 13° from a and 2.60 at 13° from the normal to the ab plane, with a root mean square of 2.80. On their own k-mesh, these sums have 0.81 states per eV and atom at the Fermi level.", "The resistivity times λ is 13.6 × 10⁻¹⁶ Ω m² along b, 16.2 at 8° from a and 17.7 at 8° from the normal to the ab plane, with a harmonic mean of 15.7.", "These figures aren't quite converged: between the two densest k-meshes that were used, the lowest, the middle and the highest plasma frequency differ by 0.07, 0.09 and 0.13 eV, and their root mean square by 4%.", "A check of the slopes at some points suggests that the interpolation makes the plasma frequency about 3% too low."]}, "run_times": {"this_property": ["r²SCAN single point with band energies, 53 runs (20 atoms, 324 k-points, spin-polarised): from 91 s (bands at 160 k-points) to 7.0 min (bands at 300 k-points) on 16 vCPUs, summing to 2.1 h.", "BoltzTraP2, band interpolation and Boltzmann transport, 4 runs (20 atoms): from 8 s (26 bands, 141 irreducible k-points) to 77 s (28 bands, 2,942 irreducible k-points) on 4 vCPUs (AMD EPYC), summing to 1.8 min.", "BoltzTraP2, band interpolation and Boltzmann transport (20 atoms, 30 bands, 8,416 irreducible k-points): 3.0 min on 32 vCPUs (Intel Xeon).", "Together these used 36 vCPU-hours."]}}